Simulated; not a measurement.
{"formula": "Rb4GeBr6", "space_group": "R-3c", "property": "refractive index and optical absorption", "method": {"name": "r²SCAN+rVV10 by independent particles, moved to HSE06's gap, without excitons, local fields, phonons or spin–orbit coupling", "program": "dft", "known_error": "In our tests on 54 crystals with direct gaps over 1.2 eV, it missed the refractive index measured below the gap by 3% on average, while Abbe numbers were about a quarter too high, and absorption near the edge was often only half the measured."}, "notes": ["The onsets rest on HSE06's gap, which is too narrow in such halides, and leave out excitons, which lower a real edge and so take back part of that error. In our tests on five, that gap lay from 1.5 eV under the measured edge of absorption to 0.3 above it.", "The remaining notes are on the crystal's structure and ground state.", "The gap of a halide in r²SCAN+rVV10 is typically 25 to 35% too narrow, by our tests."], "structure": {"cell": {"a": 12.949, "c": 16.217}, "sites": [["Rb", "6a", 0, 0, 0.25], ["Rb", "18e", 0.3787, 0, 0.25], ["Ge", "6b", 0, 0, 0], ["Br", "36f", 0.0311, 0.1923, 0.399]], "relaxed_in": "r²SCAN+rVV10", "starting_structure": "a guess, made by putting other elements into another crystal's structure, and relaxing or resizing it with learned potentials"}, "values": {"refractive_index_at_long_wavelengths": 1.83, "electronic_permittivity": 3.35, "refractive_index_at_589_nm": 1.89, "birefringence_at_long_wavelengths": 0.005, "birefringence_at_589_nm": 0.005, "abbe_number": 19, "onset_of_direct_absorption_at_1_per_μm_eV": 4.46, "onset_above_band_gap_eV": 0.06, "onset_of_direct_absorption_at_10_per_μm_eV": 4.5, "direct_absorption_at_589_nm_per_μm": 0, "efficiency_of_an_ideal_solar_cell_0.5_μm_thick_by_direct_absorption_percent": 0.0}, "ground_state": {"method": "r²SCAN+rVV10", "program": "dft", "energy_above_hull_meV_per_atom": 0, "magnetic_order": "none"}, "notes_on_the_results": {"notes": ["Every transition is moved up by 0.59 eV, which makes the least direct gap 4.46 eV, as in HSE06. The band gap in HSE06 is 4.40 eV, and without phonons nothing is absorbed between the two.", "The transition across r²SCAN+rVV10's least direct gap, at Γ, is weak: its Kane energy 2|p|²/m is 0.86 eV, as a mean over polarisations (0.00 across c and 2.6 along c). The first transition at that point whose mean Kane energy is 1 eV or more lies 0.55 eV higher. But absorption is strong just above that gap, so the transition across the least direct gap doesn't describe the edge.", "Up to 11 eV, the mean ε₂, smoothed by 0.1 eV, has peaks of 5.3 at 4.7 eV, 5.4 at 6.0 eV and 3.4 at 9.0 eV."]}, "run_times": {"this_property": ["HSE06 single point with band energies (22 atoms, 2×2×2 k-mesh, bands at 1 k-point): 15 s on 16 vCPUs (AMD EPYC).", "r²SCAN+rVV10 single point with independent-particle optics (22 atoms, 3×3×3 k-mesh, 225 bands, k·p interpolation between the k-points): 73 s on 4 vCPUs (Intel Xeon).", "r²SCAN+rVV10 single point with independent-particle optics (22 atoms, 3×3×3 k-mesh, 1 k-point for the optics, 62 empty bands): 48 s on 4 vCPUs (Intel Xeon).", "Together these used 12 vCPU-minutes."]}}